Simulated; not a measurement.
{"material": "an amorphous solid of 70.0% TeO₂, 19.0% WO₃, 7.0% Na₂O, 4.0% Nb₂O₅ by moles", "nominal_atomic_percent": {"Na": 4.18, "Nb": 2.39, "O": 66.87, "Te": 20.9, "W": 5.67}, "how_its_cells_were_made": "The learned potential PET-MAD-S 1.6 cooled 6 melts of about 100 atoms (starting temperature 2500 to 2900 K) at 56 to 63 K/ps, with its pressure corrected to DFT's, to 45% of their starting temperature, and then to 300 K in a few ps. VASP, in r²SCAN+rVV10 without spin, then relaxed each glass's atoms and volume at 0 K. Springs kept the hot anions from pairing. So fast a quench leaves more disorder than a real glass has, and the composition may really crystallise or unmix.", "cell": "Number 2 of 6. One cell's values scatter about the glass's.", "atoms_in_the_cell": {"Na": 4, "Nb": 2, "O": 67, "Te": 21, "W": 6}, "structure": {"method": "A learned potential's quench, last relaxed in r²SCAN+rVV10 by our DFT code.", "cubic_cell_side_angstrom": 11.415, "positions_angstrom": {"Na": [[6.18, 5.06, 8.96], [7.29, 7.94, 10.75], [3.54, 0.09, 2.78], [8.76, 2.59, 3.3]], "Nb": [[10.23, 2.24, 6.28], [5.21, 10.95, 7.49]], "O": [[9.11, 4.94, 3.12], [5.65, 1.17, 6.35], [7.89, 0.65, 8.52], [2.58, 9.13, 3.59], [9.58, 11.22, 6.9], [2.1, 7.21, 1.64], [6.78, 9.0, 3.68], [7.08, 3.16, 8.46], [8.38, 10.2, 1.88], [9.54, 8.33, 9.83], [8.25, 2.05, 5.96], [8.21, 5.47, 5.95], [4.85, 1.21, 8.73], [4.66, 9.0, 6.94], [6.96, 1.33, 10.9], [4.22, 4.68, 1.53], [2.23, 5.12, 4.09], [5.72, 6.32, 6.87], [11.25, 6.54, 11.1], [10.07, 3.72, 5.15], [9.57, 7.77, 7.12], [0.5, 7.31, 8.48], [2.19, 2.61, 11.08], [10.96, 2.55, 2.19], [8.81, 9.97, 4.64], [6.26, 0.58, 2.02], [6.79, 10.24, 6.46], [3.35, 11.14, 7.04], [3.33, 5.94, 8.48], [5.37, 7.49, 9.26], [10.59, 10.6, 9.16], [0.42, 0.86, 6.54], [11.23, 0.34, 0.02], [8.64, 10.62, 10.65], [0.74, 3.19, 6.84], [2.49, 2.13, 8.7], [10.13, 0.89, 4.62], [8.93, 5.12, 0.48], [1.55, 1.02, 2.07], [8.94, 1.18, 1.33], [8.46, 7.58, 1.48], [10.75, 5.38, 7.15], [4.02, 0.46, 11.17], [7.12, 3.69, 1.92], [5.61, 10.32, 9.14], [2.14, 11.39, 4.77], [6.43, 2.37, 4.16], [4.66, 10.46, 4.67], [2.86, 8.48, 8.63], [1.03, 2.41, 4.45], [3.35, 6.88, 5.99], [9.82, 2.53, 8.06], [3.74, 4.18, 6.1], [4.27, 7.02, 3.52], [8.59, 7.25, 4.19], [1.06, 9.29, 10.49], [5.23, 4.65, 3.92], [4.69, 7.48, 0.86], [6.45, 5.65, 11.37], [10.97, 3.68, 11.02], [3.45, 2.36, 3.46], [7.8, 6.61, 8.45], [6.28, 10.01, 0.23], [3.84, 9.77, 1.45], [1.14, 4.49, 9.16], [4.74, 3.42, 10.31], [10.48, 8.82, 3.0]], "Te": [[10.56, 9.82, 10.95], [6.69, 10.63, 4.58], [1.71, 2.82, 2.71], [10.93, 0.7, 1.89], [1.72, 7.62, 9.9], [1.16, 4.99, 7.29], [5.32, 3.14, 2.7], [7.58, 5.54, 1.83], [7.51, 7.18, 6.65], [0.8, 2.67, 9.79], [10.47, 10.61, 5.35], [4.52, 9.98, 11.03], [6.54, 2.78, 6.07], [10.85, 5.15, 0.8], [9.92, 6.74, 8.72], [3.03, 9.78, 5.5], [8.27, 2.24, 9.5], [2.08, 1.6, 5.9], [8.76, 10.35, 8.57], [4.55, 5.74, 0.05], [9.75, 5.68, 4.77]], "W": [[4.3, 7.31, 7.86], [8.75, 8.67, 2.91], [7.46, 0.16, 0.82], [3.42, 8.07, 2.34], [3.85, 1.95, 9.98], [3.73, 5.46, 4.89]]}}, "density": {"method": "The volume that VASP's r²SCAN+rVV10 gave after the learned potential's quench.", "known_error": "It was 4% from the measured density (root mean square) in 45 oxide glasses and dense films.", "g_per_cm3": 5.73}, "thermal_conductivity": {"method": "Calculated by the harmonic theory of Allen and Feldman, in r²SCAN+rVV10 without spin, by our plane-wave PAW DFT code. That relaxed the cell's atoms again at its volume, to 0.003 eV/Å, and found its force constants by perturbation theory, at 500 eV and Γ. They were interpolated to 4×4×4 wavevectors, with the long-ranged forces of the Born charges. A mode's diffusivity sums its couplings to the others by the heat flux, and we gave that sum's delta function a Gaussian's standard deviation of 0.96 meV, which is four spacings of the lower half of the modes. The modes have Bose–Einstein statistics, and the structure is frozen at every temperature. Anharmonicity, the long free paths of sound waves, any electrons' heat and a film's interfaces are left out.", "known_error": "It usually reads low, and it failed its check on films. For about 55 bulk oxide glasses at room temperature, it gave a median 0.8 of the measured value, and 0.65 to 1.1 for eight in ten. About a quarter of those were measured as diffusivities, which we multiplied by our own heat capacities. For 19 oxide and nitride films the median was 0.8 too, but that range was 0.5 to 1.6, and it predicted the changes between one laboratory's films no better than assuming none. In–Zn and In–Ga–Zn oxides read 0.45 to 0.75, and no oxide of Hf or Zr could be checked. Other temperatures are nearly unchecked, and the cold values can be much lower still, as Si₃N₄'s was at 100 K.", "at_300_k_w_per_m_k": 0.556, "along_x_y_and_z_at_300_k_w_per_m_k": [0.504, 0.558, 0.606], "by_temperature_w_per_m_k": {"100 K": 0.309, "150 K": 0.405, "200 K": 0.472, "250 K": 0.521, "300 K": 0.556, "400 K": 0.601, "500 K": 0.627, "600 K": 0.643}}, "dielectric_response": {"method": "Perturbation theory in r²SCAN+rVV10 by our DFT code, on a shifted 2×2×2 mesh, with the ions' part from the harmonic modes at Γ. One soft mode can dominate that part in a cell.", "known_error": "These weren't themselves checked against measurements. In 356 oxide cells both constants were a median 2% above those of a method in VASP, whose static constant erred by about 25% against measured oxides. That one was 1.6 to 1.8 times too high for five of nine films with much La or Zr, and only 0.4 to 0.6 of the four highest measured constants, those of Nb₂O₅, SrTa₂O₆, LaLuO₃ and a bismuth borate.", "electronic_dielectric_constant": 4.47, "static_dielectric_constant": 29.1, "mean_born_charges_e": {"Na": 1.22, "Nb": 6.13, "O": -2.22, "Te": 4.53, "W": 6.13}}, "run_times": ["r²SCAN+rVV10 relaxation, perturbation theory with a field and Allen–Feldman sums in our DFT code (100 atoms): 809 s on 16 vCPUs (AMD EPYC)."]}